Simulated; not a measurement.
{"formula": "FrLiSnF6", "space_group": "P312", "property": "Mössbauer parameters", "of": {"nucleus": "119Sn"}, "method": {"name": "r²SCAN", "program": "dft", "known_error": "In our tests its isomer shifts missed 27 measured ones by 0.12 mm/s on average, and its splittings were typically a quarter off, and too large for tin(II)."}, "notes": ["The parameters are for atoms at rest. Velocities are for the γ ray of 23.87 keV. The splitting has the sign of eQVzz, for the excited level's tabulated quadrupole moment Q of −132 mb (Stone, IAEA, INDC(NDS)-0833, 2021).", "The isomer shift is against CaSnO₃ or SnO₂, from the density at the nucleus by a straight line that is fitted to the measured shifts of 27 sites. How well it ranks similar crystals hasn't been tested.", "Spin–orbit coupling is left out, which can move the gradients at and beside Sn. In our tests it moved some heavy elements' by next to nothing, and Bi's in Bi₂Se₃ by over half.", "The remaining notes are on the crystal's structure and ground state.", "Nearly all the compounds of Fr from which the hull is built are copies of like elements' compounds, so a missing competing phase is likelier than usual.", "The gap of a halide in r²SCAN is typically 25 to 35% too narrow, by our tests.", "With spin–orbit coupling a gap in r²SCAN is usually too narrow, so it needn't be nearer the real one than the gap without."], "values": {"sites": {"Sn": {"isomer_shift_mm_per_s": -0.24, "quadrupole_splitting_mm_per_s": -0.08, "Vzz_1e21_V_per_m2": 1.01, "asymmetry": 0, "Vzz_axis": "along c"}}}, "structure": {"cell": {"a": 5.381, "c": 6.751}, "sites": [["Fr", "1a", 0, 0, 0], ["Li", "1d", "1/3", "2/3", 0.5], ["Sn", "1f", "2/3", "1/3", 0.5], ["F", "6l", 0.3888, 0.0107, 0.6661]], "relaxed_in": "r²SCAN", "starting_structure": "a guess, made by putting other elements into another crystal's structure, with its cell estimated from like compounds, by learned potentials and a fit to DFT's volumes"}, "ground_state": {"method": "r²SCAN", "program": "dft", "energy_above_hull_meV_per_atom": 30, "magnetic_order": "none"}, "notes_on_the_results": {"notes": ["By Löwdin's projections, Sn's valence shell holds 0.72 s and 1.23 p electrons, of which the p orbital along the axis of Vzz holds 0.40 electrons, and the two across it 0.41 each on average. These counts move charge from anions to cations, so they compare only between sites with like neighbours, and to about 0.03 electron. In our tests an imbalance of under 0.2 electron followed the gradient poorly. In a few test crystals an s electron was worth about +3.6 mm/s of shift, and a p electron −0.4."]}, "run_times": {"this_property": ["r²SCAN single point with electric field gradients (9 atoms, 294 k-points): 26 s on 4 vCPUs (Intel Xeon).", "r²SCAN single point (9 atoms, 294 k-points): 27 s on 4 vCPUs (Intel Xeon).", "Together these used 3.5 vCPU-minutes."]}}